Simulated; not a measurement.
{"material": "amorphous Sb₂₇Ge₁₉Se₅₄", "nominal_atomic_percent": {"Ge": 19.0, "Sb": 27.0, "Se": 54.0}, "how_its_cells_were_made": "A learned potential (a NEP) cooled 6 melts of about 100 atoms (starting temperature 1200 K) at 0.7 K/ps, under 0.3 GPa, and another, PET-MAD, annealed them. VASP, in r²SCAN+rVV10 without spin, then relaxed each glass's atoms and volume at 0 K. The melts were cooled under a load, which was chosen to bring six trial glasses near their measured densities. So fast a quench leaves more disorder than a real glass has, and the composition may really crystallise or unmix.", "cell": "Number 2 of 6. One cell's values scatter about the glass's.", "atoms_in_the_cell": {"Ge": 19, "Sb": 28, "Se": 55}, "structure": {"method": "A learned potential's quench, last relaxed in r²SCAN+rVV10 by our DFT code.", "cubic_cell_side_angstrom": 14.515, "positions_angstrom": {"Ge": [[12.78, 11.48, 7.72], [1.61, 13.72, 13.72], [10.4, 3.2, 12.08], [14.2, 6.2, 14.04], [10.07, 0.13, 10.2], [10.7, 6.56, 12.74], [12.12, 5.23, 5.1], [10.14, 12.99, 5.52], [6.02, 6.12, 6.23], [7.2, 7.15, 13.28], [8.26, 5.67, 4.89], [5.37, 7.26, 9.72], [2.19, 11.92, 7.41], [12.28, 2.23, 2.9], [4.63, 11.79, 4.31], [0.37, 2.64, 12.12], [3.75, 3.64, 2.77], [4.07, 8.8, 12.93], [13.63, 5.35, 10.36]], "Sb": [[12.81, 8.05, 7.03], [10.12, 0.84, 2.14], [11.99, 11.75, 1.56], [10.78, 0.72, 6.8], [8.97, 13.52, 13.6], [12.3, 1.74, 9.42], [13.18, 1.4, 5.26], [7.11, 1.86, 9.38], [0.07, 12.9, 10.64], [5.05, 14.51, 6.65], [3.19, 4.95, 0.28], [8.47, 9.61, 11.23], [11.78, 7.7, 1.62], [8.91, 3.22, 3.99], [1.87, 13.98, 4.33], [3.59, 2.32, 9.5], [1.48, 8.72, 11.76], [11.27, 10.05, 12.02], [6.64, 2.47, 0.88], [5.42, 7.51, 2.1], [13.7, 1.96, 0.61], [7.58, 10.51, 8.64], [8.18, 9.24, 4.67], [2.37, 4.11, 6.03], [2.03, 8.52, 8.96], [5.28, 14.15, 13.33], [9.1, 8.08, 8.93], [7.03, 11.23, 2.84]], "Se": [[1.73, 2.57, 4.06], [6.36, 2.82, 3.44], [5.4, 3.38, 10.92], [8.74, 5.41, 12.05], [4.56, 2.97, 7.05], [3.54, 12.44, 14.2], [5.28, 9.61, 9.65], [10.82, 3.83, 9.7], [2.34, 11.79, 9.97], [1.29, 0.51, 1.21], [6.63, 14.38, 1.03], [10.0, 8.29, 14.24], [6.28, 5.61, 0.52], [13.65, 7.01, 4.82], [10.73, 12.89, 11.73], [0.49, 3.3, 9.69], [13.7, 13.58, 7.61], [11.85, 14.48, 0.35], [0.16, 6.66, 8.38], [13.23, 3.69, 6.51], [2.4, 14.49, 6.99], [11.85, 13.18, 3.8], [13.12, 10.56, 9.94], [8.84, 2.39, 6.42], [1.08, 6.11, 12.04], [8.43, 13.94, 8.65], [5.13, 0.09, 9.49], [4.82, 11.82, 6.8], [12.71, 1.38, 11.98], [1.89, 0.57, 11.78], [10.54, 11.08, 6.98], [13.85, 8.46, 0.19], [8.46, 1.45, 11.63], [11.44, 9.69, 3.15], [12.16, 4.93, 13.73], [6.91, 12.31, 12.51], [7.28, 6.21, 8.72], [9.54, 11.49, 0.71], [4.41, 14.24, 3.8], [3.66, 5.58, 4.32], [12.02, 7.63, 11.12], [14.52, 12.09, 13.19], [3.13, 7.58, 0.51], [5.03, 6.58, 11.99], [2.31, 11.33, 4.03], [9.19, 2.84, 0.62], [8.36, 7.22, 3.01], [14.22, 10.09, 6.41], [3.49, 6.33, 8.63], [0.67, 4.86, 1.22], [10.23, 6.19, 6.23], [7.92, 13.07, 4.9], [11.73, 4.54, 2.88], [5.89, 8.5, 5.65], [6.19, 9.58, 0.82]]}}, "density": {"method": "The volume that VASP's r²SCAN+rVV10 gave after the learned potential's quench.", "known_error": "It was about 4% under the measured density in 32 chalcogenide glasses and films.", "g_per_cm3": 4.96}, "thermal_conductivity": {"method": "Calculated by the harmonic theory of Allen and Feldman, in r²SCAN+rVV10 without spin, by our plane-wave PAW DFT code. That relaxed the cell's atoms again at its volume, to 0.003 eV/Å, and found its force constants by perturbation theory, at 300 eV and Γ. They were interpolated to 4×4×4 wavevectors, with the long-ranged forces of the Born charges. A mode's diffusivity sums its couplings to the others by the heat flux, and we gave that sum's delta function a Gaussian's standard deviation of 0.35 meV, which is four spacings of the lower half of the modes. The modes have Bose–Einstein statistics, and the structure is frozen at every temperature. Anharmonicity, the long free paths of sound waves, any electrons' heat and a film's interfaces are left out.", "known_error": "It usually reads low, and it failed its check on changes. For about 35 chalcogenide glasses and films at room temperature, it gave a median of about 0.75 of the measured value, and 0.6 to 1.15 for eight in ten. Most bulk selenides read about 0.7, as did Ge₂Sb₂Te₅, the best-measured film, while one laboratory's films and two Te-rich glasses mostly read high. It followed the changes among bulk Ge–Ga–Se glasses, but among like tellurides it did worse than assuming none. Other temperatures are unchecked, and many such glasses soften or crystallise below 600 K.", "at_300_k_w_per_m_k": 0.162, "along_x_y_and_z_at_300_k_w_per_m_k": [0.174, 0.159, 0.154], "by_temperature_w_per_m_k": {"100 K": 0.147, "150 K": 0.156, "200 K": 0.16, "250 K": 0.161, "300 K": 0.162, "400 K": 0.163, "500 K": 0.164, "600 K": 0.164}}, "dielectric_response": {"method": "Perturbation theory in r²SCAN+rVV10 by our DFT code, on one shifted k-point, with the ions' part from the harmonic modes at Γ. One soft mode can dominate that part in a cell.", "known_error": "These weren't checked against measurements, and defect levels in a quenched cell's gap can inflate them. In 99 chalcogenide cells the electronic constant was a median 6% above that of a method in VASP, and the static one 9%. In this cell, the program warned that the k-points may be too few for this response.", "electronic_dielectric_constant": 11.2, "static_dielectric_constant": 25.5, "mean_born_charges_e": {"Ge": 2.26, "Sb": 2.46, "Se": -2.03}}, "run_times": ["r²SCAN+rVV10 relaxation, perturbation theory with a field and Allen–Feldman sums in our DFT code (102 atoms): 1,154 s on 16 vCPUs (AMD EPYC)."]}